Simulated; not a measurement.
{"material": "amorphous Zr₃₇La₃₆Hf₂₇ oxynitride with 30% N", "nominal_atomic_percent": {"Hf": 10.45, "La": 13.94, "N": 18.38, "O": 42.9, "Zr": 14.33}, "how_its_cells_were_made": "The learned potential PET-MAD-S 1.6 cooled 6 melts of about 99 atoms (starting temperature 4300 to 4500 K) at 95 to 99 K/ps, with its pressure corrected to DFT's, to 45% of their starting temperature, and then to 300 K in a few ps. VASP, in r²SCAN+rVV10 without spin, then relaxed each glass's atoms and volume at 0 K. Springs kept the hot anions from pairing. So fast a quench leaves more disorder than a real glass has, and the composition may really crystallise or unmix.", "cell": "Number 2 of 6. One cell's values scatter about the glass's.", "atoms_in_the_cell": {"Hf": 10, "La": 14, "N": 18, "O": 42, "Zr": 14}, "structure": {"method": "A learned potential's quench, last relaxed in r²SCAN+rVV10 by our DFT code.", "cubic_cell_side_angstrom": 11.253, "positions_angstrom": {"Hf": [[7.2, 10.16, 4.85], [7.78, 0.8, 10.54], [9.48, 4.82, 2.92], [1.59, 5.11, 9.4], [10.17, 4.73, 7.56], [7.36, 3.68, 8.79], [2.63, 3.3, 1.64], [10.44, 9.95, 5.6], [1.0, 5.93, 1.81], [5.03, 8.22, 5.66]], "La": [[6.94, 3.43, 1.24], [5.26, 5.9, 3.33], [2.48, 8.14, 7.98], [7.16, 3.16, 5.21], [0.72, 6.43, 5.38], [3.64, 3.55, 5.89], [0.02, 1.44, 0.34], [1.15, 2.06, 7.83], [2.78, 11.22, 4.97], [7.99, 8.6, 8.4], [4.26, 2.62, 9.99], [8.45, 8.02, 2.28], [4.74, 0.83, 2.19], [5.18, 11.24, 7.76]], "N": [[0.57, 3.81, 1.9], [5.9, 4.11, 7.33], [0.51, 6.18, 11.07], [10.73, 6.28, 3.32], [0.99, 10.49, 0.6], [6.13, 7.4, 9.4], [8.68, 5.41, 9.27], [8.75, 5.41, 1.05], [1.39, 9.24, 9.62], [8.78, 3.22, 7.26], [9.93, 8.77, 9.76], [6.79, 8.12, 4.25], [5.88, 4.71, 10.1], [9.05, 10.41, 3.83], [10.55, 0.29, 6.81], [11.25, 3.81, 9.19], [7.81, 5.31, 4.02], [8.59, 2.83, 10.67]], "O": [[9.15, 0.09, 9.13], [6.01, 5.77, 1.22], [8.78, 8.87, 6.07], [3.48, 6.28, 9.38], [6.88, 1.65, 8.78], [3.24, 0.87, 8.92], [0.27, 8.96, 7.04], [2.77, 4.24, 10.89], [8.97, 0.55, 0.98], [4.0, 7.92, 3.87], [0.96, 6.12, 7.78], [11.2, 0.86, 2.76], [0.8, 9.61, 4.49], [7.13, 8.18, 0.49], [10.38, 8.79, 1.61], [4.04, 9.58, 9.31], [4.29, 1.38, 6.14], [9.75, 6.34, 6.41], [1.54, 1.88, 5.53], [4.21, 7.65, 0.6], [1.92, 4.67, 4.38], [5.21, 3.92, 4.29], [2.83, 2.17, 3.26], [0.0, 4.04, 5.99], [3.66, 9.53, 6.38], [5.47, 10.68, 3.95], [1.59, 7.99, 1.98], [6.29, 9.56, 6.64], [4.64, 3.37, 1.23], [7.5, 0.68, 6.01], [3.04, 5.47, 1.87], [7.23, 1.85, 3.04], [2.67, 10.51, 2.81], [6.08, 1.34, 0.23], [4.01, 6.66, 6.53], [2.77, 3.73, 8.24], [4.2, 10.23, 0.68], [9.75, 2.92, 3.77], [6.57, 6.9, 6.73], [6.74, 10.3, 9.78], [2.6, 1.64, 0.38], [0.69, 0.57, 9.54]], "Zr": [[0.67, 3.06, 4.18], [5.45, 8.98, 10.65], [4.22, 5.68, 0.06], [8.8, 1.17, 7.43], [5.24, 5.89, 8.13], [8.03, 6.85, 5.42], [7.25, 6.27, 10.79], [0.15, 8.38, 11.06], [10.98, 10.16, 8.68], [9.87, 4.55, 10.71], [9.1, 0.97, 2.95], [0.45, 10.08, 2.47], [2.53, 10.79, 10.41], [3.39, 8.77, 2.14]]}}, "density": {"method": "The volume that VASP's r²SCAN+rVV10 gave after the learned potential's quench.", "known_error": "It was 4% from the measured density (root mean square) in 45 oxide glasses and dense films.", "g_per_cm3": 6.91}, "thermal_conductivity": {"method": "Calculated by the harmonic theory of Allen and Feldman, in r²SCAN+rVV10 without spin, by our plane-wave PAW DFT code. That relaxed the cell's atoms again at its volume, to 0.003 eV/Å, and found its force constants by perturbation theory, at 500 eV and Γ. They were interpolated to 4×4×4 wavevectors, with the long-ranged forces of the Born charges. A mode's diffusivity sums its couplings to the others by the heat flux, and we gave that sum's delta function a Gaussian's standard deviation of 1 meV, which is four spacings of the lower half of the modes. The modes have Bose–Einstein statistics, and the structure is frozen at every temperature. Anharmonicity, the long free paths of sound waves, any electrons' heat and a film's interfaces are left out.", "known_error": "It usually reads low, and it failed its check on films. For about 55 bulk oxide glasses at room temperature, it gave a median 0.8 of the measured value, and 0.65 to 1.1 for eight in ten. About a quarter of those were measured as diffusivities, which we multiplied by our own heat capacities. For 19 oxide and nitride films the median was 0.8 too, but that range was 0.5 to 1.6, and it predicted the changes between one laboratory's films no better than assuming none. In–Zn and In–Ga–Zn oxides read 0.45 to 0.75, and no oxide of Hf or Zr could be checked. Other temperatures are nearly unchecked, and the cold values can be much lower still, as Si₃N₄'s was at 100 K.", "at_300_k_w_per_m_k": 0.775, "along_x_y_and_z_at_300_k_w_per_m_k": [0.769, 0.752, 0.803], "by_temperature_w_per_m_k": {"100 K": 0.42, "150 K": 0.56, "200 K": 0.659, "250 K": 0.727, "300 K": 0.775, "400 K": 0.832, "500 K": 0.863, "600 K": 0.882}}, "dielectric_response": {"method": "Perturbation theory in r²SCAN+rVV10 by our DFT code, on a shifted 2×2×2 mesh, with the ions' part from the harmonic modes at Γ. One soft mode can dominate that part in a cell.", "known_error": "These weren't themselves checked against measurements. In 356 oxide cells both constants were a median 2% above those of a method in VASP, whose static constant erred by about 25% against measured oxides. That one was 1.6 to 1.8 times too high for five of nine films with much La or Zr, and only 0.4 to 0.6 of the four highest measured constants, those of Nb₂O₅, SrTa₂O₆, LaLuO₃ and a bismuth borate.", "electronic_dielectric_constant": 5.38, "static_dielectric_constant": 27.8, "mean_born_charges_e": {"Hf": 4.7, "La": 4.28, "N": -3.25, "O": -2.72, "Zr": 4.7}}, "run_times": ["r²SCAN+rVV10 relaxation, perturbation theory with a field and Allen–Feldman sums in our DFT code (98 atoms): 710 s on 16 vCPUs (AMD EPYC)."]}